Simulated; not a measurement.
{"formula": "C18H22N4O6", "space_group": "P-1", "property": "band gap", "method": {"name": "HSE06, without phonons or spin–orbit coupling, but for the values that name the coupling", "program": "dft", "known_error": "In our tests on crystals of molecules or rare-gas atoms, HSE06's gap was 2 to 4.6 eV narrower than our G₀W₀'s and 3.8 narrower than one measured band gap, though 0.3 above one edge of absorption."}, "notes": ["Coordinates of k are in the reciprocal axes of the conventional cell."], "structure": {"cell": {"a": 4.988, "b": 5.277, "c": 16.575, "alpha": 100.09, "beta": 92.16, "gamma": 92.05}, "sites": [["C", "2i", 0.0336, 0.2426, 0.0797], ["C", "2i", 0.0769, 0.0766, 0.1423], ["C", "2i", 0.0791, 0.4853, 0.4611], ["C", "2i", 0.0949, 0.905, 0.7929], ["C", "2i", 0.117, 0.7773, 0.2606], ["C", "2i", 0.2446, 0.2476, 0.4523], ["C", "2i", 0.2804, 0.9009, 0.1391], ["C", "2i", 0.3002, 0.7489, 0.1991], ["C", "2i", 0.4343, 0.2166, 0.3833], ["H", "2i", 0.06, 0.5259, 0.5924], ["H", "2i", 0.1125, 0.0732, 0.4426], ["H", "2i", 0.1288, 0.6606, 0.3082], ["H", "2i", 0.2104, 0.6569, 0.4624], ["H", "2i", 0.2178, 0.4145, -0.0047], ["H", "2i", 0.2525, 0.7673, 0.7861], ["H", "2i", 0.2835, 0.0024, 0.6624], ["H", "2i", 0.3604, 0.2395, 0.5091], ["H", "2i", 0.432, 0.2545, 0.0532], ["H", "2i", 0.4189, 0.8801, 0.0897], ["H", "2i", 0.4545, 0.6098, 0.1991], ["O", "2i", 0.1904, 0.6667, 0.9302], ["O", "2i", 0.4073, 0.9782, 0.6139], ["O", "2i", 0.4426, 0.3508, 0.3303], ["N", "2i", 0.0752, 0.051, 0.7353], ["N", "2i", 0.2414, 0.2873, 0.0349]], "relaxed_in": "r²SCAN+rVV10", "starting_structure": "a measured one from the Crystallography Open Database"}, "values": {"band_gap_eV": 4.48, "gap_type": "indirect", "valence_top_at": "zone-boundary point k = (0.5, −0.5, 0.5)", "conduction_bottom_at": "zone-boundary point k = (0, 0.5, 0)", "least_direct_gap_eV": 4.56, "least_direct_gap_at": "zone-boundary point k = (0.5, −0.5, 0.5)", "band_gap_with_spin_orbit_eV": 4.48}, "ground_state": {"method": "r²SCAN+rVV10", "program": "dft", "energy_above_hull_meV_per_atom": 150, "band_gap_eV": 3.21, "magnetic_order": "none"}, "notes_on_the_results": {"notes": ["Spin–orbit coupling doesn't change the gap in r²SCAN on this structure, and so is taken not to change HSE06's.", "The remaining notes are on the crystal's structure and ground state.", "Its volume ends 7% smaller than in the measured structure from which it began. The calculation leaves out thermal and zero-point expansion."]}, "run_times": {"this_property": ["HSE06 single point with band energies (50 atoms, 12 k-points, bands at 9 k-points): 25 s on 16 vCPUs (Intel Xeon).", "r²SCAN single point, 2 runs (50 atoms): 9 s (30 k-points) and 29 s (98 k-points) on 16 vCPUs (Intel Xeon).", "r²SCAN single point with band energies, 3 runs (50 atoms, 30 k-points): from 10 s (bands at 96 k-points) to 26 s (bands at 45 k-points) on 16 vCPUs, summing to 51 s.", "r²SCAN+SOC single point with band energies (50 atoms, 30 k-points, with a search for the band edges over many further k-points): 25 s on 16 vCPUs (Intel Xeon).", "Together these used 37 vCPU-minutes.", "Of these, the runs added for a study of the band edges with spin–orbit coupling (methods run: r²SCAN, r²SCAN+SOC) used 30 vCPU-minutes.", "A calculation may also rest on runs that weren't added for it."]}}